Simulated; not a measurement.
{"material": "V(110) on BaO-ended BaTiO₃(001) (cubic perovskite structure)", "family": "metal films on oxides and halides", "design": {"metal": "V(110)", "substrate": "BaTiO3(001):BaO"}, "interface": "V(110) on BaO-ended BaTiO₃(001) (cubic perovskite structure)", "metal_structure": "bcc", "model": "A clean film on a clean face, at 0 K. It is strained to a common cell with at least six of its atoms to a layer, and never to a smaller one or a multiple of that, even where the two lattices match, so it usually meets the face at many different sites. The work of adhesion is the work to part them, or twice the metal's surface energy if that is less. The contact angle follows from it by the Young–Dupré equation.", "method": "r²SCAN+rVV10 with PAW at 450 eV, in the DFT code. The learned potential PET-MAD searched for the face's reconstruction and the film's placing, and DFT relaxed the lowest that it found, with the ceramic's lower half held and the film's outer layers rigid. There is no dipole correction. Each material's crystal and surface energy, and an insulator's band edges, were calculated once beforehand, and aren't among this design's timed runs.", "check_against_measurements": {"summary": "The work of adhesion was compared with published wetting, mostly read at second hand (Harding 1970, Ogino 1973, Li 1992, Gladkikh 2015, and others). Nearly all is of liquid drops, whose works were divided by 0.78, the median ratio of the liquids' measured tensions to the calculated surface energies. On 46 pairs, changes were 0.73 J/m² off, against 0.84 for predicting none, but changes of substrate alone were no better than predicting none, and Fe, Co and Ni on silica came out about 1 J/m² too low. So the least change is supported only for a change of metal. A single contact angle, fitted to all pairs, does better, at 0.60. Pairs that reacted in the laboratory were left out, though some are allowed here, such as Ti on MgO. The angle was not scored, and the height and the barrier are unchecked. Three pairs that were found later, on Y₂O₃ and BaTiO₃, were missed by 0.4 to 0.6 J/m², and leave those figures nearly as they are. Only 16 of the listed crystals were compared, so the rest are unchecked, as are films of Sb, Bi and compounds.", "properties": {"work of adhesion": {"bar": "missed, with an error in a change of 0.73 J/m² where at most 0.45 was allowed, and 73% of signs right where 80% were needed", "least_change_taken_as_resolved": "0.8 J/m²"}}, "failed": {"a work of adhesion's change between two substrates": "an error in a change of 0.68 J/m², against a bar of 0.45 and 0.60 for predicting no change"}}, "warnings": ["A barrier below about 1 eV may be no barrier at all, since r²SCAN's Fermi level stops near its own conduction edge, which lies up to 0.8 eV below HSE06's.", "There is no Hubbard U, and no spin unless the metal is a magnet, so electrons that pass to the oxide's cations are poorly described."], "caution": "Some of these results are doubtful; see the notes after them.", "work_of_adhesion_J_per_m2": 1.15, "work_to_part_J_per_m2": 1.15, "work_to_part_before_sides_relax_J_per_m2": 3.14, "work_to_part_by_PET_MAD_J_per_m2": 0.82, "given_back_as_sides_relax_J_per_m2": {"film": 0.58, "ceramic": 1.42}, "contact_angle_degrees": 127, "metal_surface_energy_J_per_m2": 2.92, "ceramic_surface_energy_mean_of_both_faces_J_per_m2": 1.28, "first_layer_above_highest_ceramic_atom_angstrom": 2.31, "first_layer_to_nearest_ceramic_atom": {"V–Ba": {"least_angstrom": 3.34, "mean_angstrom": 3.59, "film_atoms": 8, "film_atoms_near_the_least": 6, "near_means_within_angstrom": 0.35}, "V–O": {"least_angstrom": 1.79, "mean_angstrom": 3.17, "film_atoms": 8, "film_atoms_near_the_least": 2, "near_means_within_angstrom": 0.35}, "V–Ti": {"least_angstrom": 4.79, "mean_angstrom": 5.46, "film_atoms": 8, "film_atoms_near_the_least": 2, "near_means_within_angstrom": 0.35}}, "in_the_top_angstrom_of_a_cell_of_the_bare_face": "1 O and 1 Ba", "area_angstrom2": 47.6, "film_principal_strains": [0.0037, -0.0537], "angle_as_laid_between_film_shortest_in_plane_bond_and_face_shortest_repeat_degrees": 11.3, "k_mesh": [5, 3, 1], "electron_barrier_with_HSE06_edges_eV": -0.15, "ceramic_HSE06_gap_on_its_mesh_eV": 3.25, "barrier_range_over_the_middle_atoms_eV": 1.31, "barrier_definition": "The bulk's HSE06 conduction edge, lined up on the electrostatic potential at the slab's middle atoms, less the slab's r²SCAN+rVV10 Fermi level. The range is the span of those atoms' line-ups. That span is between single sites of a thin, relaxed slab, and isn't the mean's error. In 173 test designs the innermost atoms alone moved the mean by at most about 0.25 eV.", "bulk_HSE06_and_r2SCAN_edges_seconds_on_16_CPUs": 14, "structure_relaxed_by_PET_MAD": {"cell_angstrom": [[3.982, 3.982, 0.0], [-7.965, 3.982, 0.0], [0.0, 0.0, 30.72]], "elements": ["Ba", "Ba", "Ba", "O", "O", "O", "Ti", "Ti", "Ti", "O", "O", "O", "O", "O", "O", "Ba", "Ba", "Ba", "O", "O", "O", "Ti", "Ti", "Ti", "O", "O", "O", "O", "O", "O", "Ba", "Ba", "Ba", "O", "O", "O", "Ti", "Ti", "Ti", "O", "O", "O", "O", "O", "O", "V", "V", "V", "V", "V", "V", "V", "V", "V", "V", "V", "V", "V", "V", "V", "V", "V", "V", "V", "V", "V", "V", "V", "V", "V", "V", "V", "V", "V", "V", "V", "V"], "positions_angstrom": [[-3.926, 3.934, 15.695], [-4.024, 8.012, 15.69], [0.006, 3.976, 15.495], [-1.983, 1.991, 15.406], [-1.767, 5.756, 16.459], [1.812, 2.183, 16.412], [-2.001, 1.985, 13.626], [-2.006, 5.982, 13.413], [-5.964, 5.957, 13.422], [-4.037, 2.009, 13.592], [-3.967, 5.978, 13.785], [0.077, 1.971, 13.595], [-2.003, 4.051, 13.594], [-5.959, 3.984, 13.785], [2.017, 3.92, 13.592], [-3.944, 3.944, 11.49], [-0.039, 0.038, 11.491], [0.0, 3.98, 11.497], [-1.988, 1.992, 11.52], [-2.034, 6.019, 11.596], [2.04, 1.944, 11.602], [-1.991, 1.991, 9.522], [-1.991, 5.974, 9.522], [1.991, 1.991, 9.522], [-3.982, 1.991, 9.522], [-3.982, 5.974, 9.522], [-0.0, 1.991, 9.522], [-1.991, 3.982, 9.522], [-5.974, 3.982, 9.522], [1.991, 3.982, 9.522], [-3.973, 3.991, 7.445], [-7.955, 3.991, 7.445], [0.009, 3.991, 7.445], [-2.004, 1.978, 7.501], [-2.004, 5.961, 7.501], [-5.986, 5.961, 7.501], [-1.915, 2.065, 5.63], [-1.915, 6.048, 5.63], [-5.898, 6.048, 5.63], [-0.102, 5.91, 5.5], [-4.084, 5.91, 5.5], [-0.102, 1.928, 5.5], [-2.054, 3.88, 5.5], [-6.037, 3.88, 5.5], [1.928, 3.88, 5.5], [-4.451, 8.44, 18.958], [-1.958, 7.932, 18.943], [-2.366, 10.334, 18.183], [1.056, 4.967, 18.802], [0.545, 7.426, 18.966], [-3.953, 5.946, 18.943], [3.001, 6.911, 18.804], [-1.556, 5.538, 18.221], [-5.466, 7.438, 20.895], [-2.961, 6.95, 20.949], [-3.451, 9.452, 20.896], [0.033, 3.954, 20.818], [-0.461, 6.416, 20.898], [-0.944, 8.915, 20.953], [2.025, 5.947, 20.94], [1.553, 8.43, 20.9], [-4.446, 8.434, 23.116], [-1.957, 7.936, 23.116], [-2.455, 10.426, 23.116], [1.029, 4.95, 23.116], [0.532, 7.439, 23.116], [-3.949, 5.945, 23.116], [3.021, 6.941, 23.116], [-1.46, 5.448, 23.116], [-5.442, 7.439, 25.22], [-2.953, 6.941, 25.22], [-3.451, 9.43, 25.22], [0.034, 3.954, 25.22], [-0.464, 6.443, 25.22], [-0.962, 8.932, 25.22], [2.025, 5.945, 25.22], [1.527, 8.434, 25.22]]}, "structure_relaxed_by_DFT": {"cell_angstrom": [[3.982, 3.982, 0.0], [-7.965, 3.982, 0.0], [0.0, 0.0, 30.72]], "elements": ["Ba", "Ba", "Ba", "O", "O", "O", "Ti", "Ti", "Ti", "O", "O", "O", "O", "O", "O", "Ba", "Ba", "Ba", "O", "O", "O", "Ti", "Ti", "Ti", "O", "O", "O", "O", "O", "O", "Ba", "Ba", "Ba", "O", "O", "O", "Ti", "Ti", "Ti", "O", "O", "O", "O", "O", "O", "V", "V", "V", "V", "V", "V", "V", "V", "V", "V", "V", "V", "V", "V", "V", "V", "V", "V", "V", "V", "V", "V", "V", "V", "V", "V", "V", "V", "V", "V", "V", "V"], "positions_angstrom": [[-3.946, 3.938, 15.657], [-4.017, 7.992, 15.651], [0.006, 3.968, 15.511], [-1.986, 1.983, 15.381], [-1.804, 5.751, 16.422], [1.821, 2.152, 16.394], [-1.998, 1.983, 13.604], [-2.0, 5.969, 13.405], [-5.971, 5.959, 13.407], [-4.04, 1.997, 13.576], [-3.972, 5.968, 13.752], [0.072, 1.97, 13.574], [-2.001, 4.041, 13.575], [-5.966, 3.976, 13.753], [2.009, 3.911, 13.574], [-3.946, 3.942, 11.494], [-0.038, 0.034, 11.493], [0.0, 3.978, 11.495], [-1.99, 1.988, 11.504], [-2.035, 6.015, 11.581], [2.038, 1.941, 11.582], [-1.991, 1.991, 9.522], [-1.991, 5.974, 9.522], [1.991, 1.991, 9.522], [-3.982, 1.991, 9.522], [-3.982, 5.974, 9.522], [0.0, 1.991, 9.522], [-1.991, 3.982, 9.522], [-5.974, 3.982, 9.522], [1.991, 3.982, 9.522], [-3.973, 3.991, 7.445], [-7.955, 3.991, 7.445], [0.009, 3.991, 7.445], [-2.004, 1.978, 7.501], [-2.004, 5.961, 7.501], [-5.986, 5.961, 7.501], [-1.915, 2.065, 5.63], [-1.915, 6.048, 5.63], [-5.898, 6.048, 5.63], [-0.102, 5.91, 5.5], [-4.084, 5.91, 5.5], [-0.102, 1.928, 5.5], [-2.054, 3.88, 5.5], [-6.037, 3.88, 5.5], [1.928, 3.88, 5.5], [-4.47, 8.445, 18.932], [-1.973, 7.939, 18.944], [-2.349, 10.303, 18.168], [1.018, 4.937, 18.857], [0.529, 7.424, 18.936], [-3.966, 5.946, 18.944], [3.013, 6.942, 18.858], [-1.601, 5.568, 18.19], [-5.454, 7.446, 20.863], [-2.976, 6.952, 20.956], [-3.468, 9.433, 20.862], [0.023, 3.954, 20.881], [-0.468, 6.439, 20.866], [-0.957, 8.916, 20.955], [2.015, 5.946, 20.941], [1.52, 8.427, 20.857], [-4.454, 8.434, 23.059], [-1.965, 7.936, 23.059], [-2.462, 10.426, 23.059], [1.022, 4.95, 23.059], [0.524, 7.439, 23.059], [-3.956, 5.945, 23.059], [3.013, 6.941, 23.059], [-1.467, 5.448, 23.059], [-5.449, 7.439, 25.163], [-2.96, 6.941, 25.163], [-3.458, 9.43, 25.163], [0.027, 3.954, 25.163], [-0.471, 6.443, 25.163], [-0.969, 8.932, 25.163], [2.018, 5.945, 25.163], [1.52, 8.434, 25.163]]}, "notes_on_the_results": {"known_limit": "The work to part is the strained film's, while the metal's surface energy is the unstrained one. The contact angle, the cap on the work of adhesion and any interface energy therefore mix the two, and may be biased where the strain changes the film's area by over 5%, as it does in this cell. The size of that bias wasn't calculated. The size of a negative barrier is unsure. Such a value says only that this method finds no barrier, with r²SCAN+rVV10's Fermi level above even HSE06's bulk conduction edge. Electrons can then enter the ceramic and bend its bands over 1 to 3 nm, so the value depends on the depth at which it's read, which here is the middle of a thin slab. On TiO₂ and titanates, and less so on NaTaO₃ and WO₃, a negative value may come more from the line-up than from bending, as it depends on which atoms place the edge. Which atoms place the edge correctly wasn't established.", "warnings": ["This interface has reacted: the film has pulled 2 O out of place, breaking each one's shortest bond to the ceramic. So these works are not those of an intact interface.", "The ceramic's top, from which the height is taken, is at its highest O, and 0.99 Å above the bare face's. Of the atoms in its outer 1 Å, 2 of 3 O have risen by 0.97 to 0.99 Å and 3 of 3 Ba have risen by 0.12 to 0.26 Å. The rest have kept their heights within 0.1 Å."]}, "run_times": ["search of a film's placings with PET-MAD (77 atoms): 113 s on 16 vCPUs (AMD EPYC).", "r²SCAN+rVV10 relaxation of a slab, 5 runs (32 to 77 atoms): 67 to 548 s each on 16 vCPUs (AMD EPYC, Intel Xeon).", "r²SCAN+rVV10 levels of a slab (77 atoms): 40 s on 16 vCPUs (AMD EPYC)."]}